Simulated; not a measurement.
{"formula": "CaAu2F12", "space_group": "P-4m2", "property": "barrier to an ion's migration", "of": {"ion": "F", "charge": -1, "mechanism": "vacancy", "path": "the easiest"}, "method": {"name": "a search for hops in the learned potential PET-MAD, which gave no path to be calculated in r²SCAN+rVV10", "program": "UPET 0.3.1 and ASE 3.30", "known_error": "For halide vacancies in seven simple salts in our tests, plain r²SCAN missed measured barriers by about 0.15 eV on average, and made the fluorides' too low."}, "notes": ["Within one search, any second potential only recalculates the energies, with no atom moved, and its figures aren't given here.", "The values leave out spin–orbit coupling.", "The remaining notes are on the crystal's structure and ground state.", "A real form can lie above another if it is made at high pressure or temperature. DFT can also misrank two forms, as r²SCAN puts rutile above anatase, and hcp Co above bcc.", "In our tests on compounds of Rh, Ir, Pd, Pt or Au with oxygen or a halogen, the gap in r²SCAN+rVV10 was typically 30 to 50% narrower than HSE06's, which may itself be too wide."], "values": {"barrier_eV": null}, "structure": {"cell": {"a": 6.015, "c": 6.465}, "sites": [["Ca", "1a", 0, 0, 0], ["Au", "2g", 0, 0.5, 0.2391], ["F", "2g", 0, 0.5, 0.5316], ["F", "2g", 0, 0.5, 0.9435], ["F", "8l", 0.2066, 0.2579, 0.2282]], "relaxed_in": "r²SCAN+rVV10", "starting_structure": "a calculated one from the Materials Project"}, "ground_state": {"method": "r²SCAN+rVV10", "program": "dft", "energy_above_hull_meV_per_atom": 34, "magnetic_order": "none"}, "notes_on_the_results": {"notes": ["No barrier is given, since the perfect crystal is unstable in the learned potential PET-MAD: relaxed from small random shifts, its atoms end up to 2.1 Å from their sites, and its energy falls by 20 meV per atom, which is too far for the search to follow hops between those sites. That rests on structures that the potential relaxed and DFT didn't.", "The remaining notes are on the crystal's structure and ground state.", "The crystal lies 34 meV per atom above another structure of this formula, one built by analogy in space group C2."]}, "run_times": {"this_property": ["The learned potential PET-MAD, relaxations and nudged elastic bands for a vacancy's hops, unfinished (59 atoms): 86 s on 16 vCPUs (AMD EPYC)."]}}